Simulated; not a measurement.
{"property": "binding of a point defect to a dislocation", "host": "Si", "host_structure": "diamond-cubic", "dislocation": "perfect screw dislocation", "burgers_vector": "1/2⟨110⟩, 3.85 Å long", "line": "⟨110⟩", "form": "glide set, reconstructed with a double period, which in r²SCAN lies 0.08 eV/Å above the lowest form found", "defect": "interstitial B", "series": ["Interstitials at the perfect screw dislocation (glide set) in Si, by defect", "Interstitial B at the dislocations of Si, by dislocation", "Interstitial B at the perfect screw dislocation (glide set) in diamond-cubic elements, by host"], "definition": "The defect's energy in the perfect crystal less that at its best place found at the core, each over the same cell without it, so that a positive value means attraction. The defect is defined by the atoms added and removed, and may take any shape. The main value has the Fermi level at the middle of each method's own gap, and on each side the charge that HSE06 makes stable there, among those found. The cores' own bands keep their filling.", "cell": "A periodic cell of 576 atoms, 15.4 Å long along the line, has two straight dislocations of opposite sign. Each lies 19 Å from the nearest other, and the cell was strained to cancel its mean stress, except along the line. They were begun undissociated, and the cell is too small for widely split partials. One dislocation takes the defect.", "method": "Plane-wave PAW DFT in our DFT code, at 0 K, with no vibrations or spin–orbit coupling. Every run has a cutoff of 330 eV (the middle of its fade, and below the program's default for many elements) and Gaussian smearing of 0.01 eV. r²SCAN relaxed the structures, at its own lattice. The values in HSE06 and a dielectric-dependent r²SCAN hybrid (8.5% exact exchange, which is 1/ε∞ in r²SCAN) are single points on those. Each supercell's energy follows our DFT code's search for lower electronic states, magnetic ones included. The reference is a perfect supercell of 576 atoms with the same length along the line. Forces are under 0.02 eV/Å, at the k-point (¼, ¼, ¼). Charged cells have Kumagai and Oba's correction, with r²SCAN's static permittivity (a mean of 11.7), and the two cells are aligned by the potential at the atoms farthest from the cores. A charge counts only where our own test finds its carriers bound to the defect, and not spread through the cell or along a core. A carrier that only a hybrid's own relaxation would trap is missed.", "search": "At the core the learned potential PET-MAD made 96 relaxations, from unlike hollows and other places and from random leaps. At each charge of the main search another learned potential relaxed 76 starts. In 80 more in all, the interstitial had changed places with a near atom. DFT relaxed 9 structures: the lowest of those, and at other charges its own lowest. The perfect crystal was searched likewise, with 14 in DFT.", "known_errors": "This kind of calculation missed its small check against measurements. In Si, r²SCAN binds neutral O 44% and neutral B 90% more strongly than measured, and neutral Au 53% more weakly, though measurements average over sites. A weaker check of sites, mostly against images of nitride alloys, passed with 9 of 10: in eight cases in GaN, AlN and diamond (four from one experiment) r²SCAN puts the solute on the observed side of the core, as its size alone would, and in GaN it picks the dislocation that gathers more Al, but not the one that gathers more Mg. Binding energies in other hosts, and the charge levels, are unchecked. In 15 repeats, a cell with 1.8 times the atoms changed r²SCAN's binding by 0.025 eV (3%) on average, and by up to 0.08 eV (20%) for a charged dopant in GaAs. In 5, a longer line changed it by 0.016 eV (1%) on average. In 29 random cases, two searches from different seeds, one twice as wide and neither with exchanges of atoms, gave main values within 0.05 eV in 25. For a vacancy and an interstitial in SiC they differed by 0.6 and 0.7 eV (19 and 66%). In 6 cases the energy at some charge differed by over 0.1 eV, so the other charges and the levels are less sure. On 67 bindings in 14 semiconductors, r²SCAN in VASP differed by 0.024 eV (2%) on average, and at most by 0.18 eV (43%), for Cu in InP. That leaves out five in which VASP ended in another spin state, and those in which it gave no value. In 58 tests of r²SCAN, PBEsol and RPBE on small cells, these settings gave forces within 0.5% of those at 600 eV with the default cores.", "charge": {"at_the_core": -1, "in_the_perfect_crystal": 1}, "binding_energy_eV": {"r²SCAN": 2.3, "HSE06": 2.19, "dielectric-dependent r²SCAN hybrid": 2.32}, "agreement": "All find attraction. They span 0.13 eV, or 6% of their mean size.", "by_charge": {"+3": {"r²SCAN at the core": "not calculated", "r²SCAN in the perfect crystal": "leaves holes in a band"}, "+1": {"r²SCAN at the core": "4 Si at 1.92–2.13 Å, 0.0 μB", "r²SCAN in the perfect crystal": "5 Si at 2.02–2.25 Å, 0.0 μB", "binding_eV": {"r²SCAN": 1.6, "HSE06": 1.65}}, "0": {"r²SCAN at the core": "4 Si at 1.92–2.14 Å, 1.0 μB, and metastable, as freeing carriers to a band gains 0.11 eV", "r²SCAN in the perfect crystal": "4 Si at 1.98–2.13 Å, 1.0 μB"}, "−1": {"r²SCAN at the core": "4 Si at 1.97–2.04 Å, 0.0 μB", "r²SCAN in the perfect crystal": "4 Si at 1.94–2.09 Å, 0.0 μB", "binding_eV": {"r²SCAN": 2.8, "HSE06": 2.82}}, "−3": {"r²SCAN at the core": "not calculated", "r²SCAN in the perfect crystal": "leaves electrons in a band"}}, "charge_levels": {"about": "Transitions between the charges that count, in eV above the perfect crystal's valence edge, so with no shallow, hydrogen-like ones. HSE06 has only the charges that r²SCAN makes stable in or near its gap, at the core or in the crystal. The core's are given only within the window in which the clean core stays neutral, as judged by the clean array's bands and by opening a bond to trap two carriers.", "r²SCAN": {"crystal's_gap": 0.77, "in_the_perfect_crystal": {"+1/−1": 0.64}, "window": [0.21, 0.57], "at_the_core": "none found", "binding_eV_with_the_Fermi_level_at_the_window's_ends": [1.95, 2.67]}, "HSE06": {"crystal's_gap": 1.15, "in_the_perfect_crystal": {"+1/−1": 0.89}, "window": [0.22, 0.95], "at_the_core": {"+1/−1": 0.31}, "binding_eV_with_the_Fermi_level_at_the_window's_ends": [1.65, 2.82]}}, "by_place": {"about": "r²SCAN's binding at each unlike place that it relaxed, with the charge +1 there and in the perfect crystal. It leaves out 1 where the defect didn't hold that charge or the other dislocation changed, which may be lower.", "columns": ["x from the core's middle (Å)", "y", "the clean site's volume (% over the crystal's)", "nearest atoms", "binding (eV)"], "rows": [[-0.5, -0.8, 3.8, "4 Si at 1.92–2.13 Å", 1.6], [0.9, -0.5, 3.2, "4 Si at 1.88–2.25 Å", 1.39], [2.4, 2.3, 2.5, "4 Si at 1.94–2.13 Å", 1.38], [3.1, 1.0, 0.7, "3 Si at 1.90–1.96 Å", 1.35]]}, "structures_in_r²SCAN": {"about": "Of the main states. Atoms are given in Å from the guest, with z along the line, and at the core y normal to {111}. The crystal's nearest neighbours are 2.36 Å apart. An interstitial's clean site is the six nearest atoms of the clean cell. A Löwdin charge depends on its basis, and suits only a comparison of the two places.", "clean_core": {"period_ang": 7.7, "in_7.70_ang_of_line": {"rings_of_3_4_5_or_7_atoms": {"5": 4, "7": 8}, "atoms_without_their_four_usual_neighbours": {}}, "shortest_and_longest_bonds_ang": {"Si–Si": [2.29, 2.52]}, "least_and_greatest_bond_angle_deg": [92, 126]}, "at_the_core": {"ang_from_the_core's_middle": 1.1, "clean_site's_Voronoi_volume_percent_over_the_crystal's": 3.2, "electron's_potential_energy_at_the_clean_site_over_the_far_atoms'_eV": -0.12, "nearest_atoms": "4 Si at 1.97–2.04 Å", "host_atoms_that_moved_over_0.3_bonds": 1, "Lowdin_charge_e": -0.86, "moment_added_to_the_cell_muB": 0.0, "charge_correction_eV": 0.06, "atoms": ["B 0.00 0.00 0.00", "Si -1.20 0.04 1.56", "Si -1.37 1.07 -0.95", "Si 1.79 0.84 0.34", "Si -0.19 -2.00 -0.35", "Si 3.00 0.15 -1.62", "Si -3.42 0.28 0.44", "Si 0.91 -2.97 1.57", "Si -0.12 0.11 3.64", "Si -1.52 3.36 -0.40", "Si 1.77 3.20 0.94", "Si 3.07 0.16 2.20", "Si 0.88 -2.95 -2.21", "Si -2.40 -2.82 -0.86", "Si -1.70 1.17 -3.35", "Si -0.22 -2.24 3.48", "Si 1.92 0.92 -3.57", "Si 0.69 4.09 -0.89"]}, "in_the_perfect_crystal": {"nearest_atoms": "5 Si at 2.02–2.25 Å", "host_atoms_that_moved_over_0.3_bonds": 1, "Lowdin_charge_e": -0.68, "moment_added_to_the_cell_muB": 0.0, "charge_correction_eV": 0.07, "atoms": ["B 0.00 0.00 0.00", "Si 0.00 -2.02 0.00", "Si 0.00 2.10 0.00", "Si -2.13 -0.69 0.00", "Si 1.07 -0.70 1.85", "Si 1.07 -0.69 -1.85", "Si -1.09 3.04 1.89", "Si -1.09 3.04 -1.90", "Si 2.19 3.04 0.00", "Si -3.32 -0.03 1.94", "Si 3.34 -0.03 1.90", "Si -3.32 -0.03 -1.94", "Si 3.34 -0.03 -1.90", "Si -0.02 -0.03 3.85", "Si -0.02 -0.03 -3.85", "Si 1.12 -3.16 1.94", "Si 1.12 -3.16 -1.94", "Si -2.24 -3.16 0.00"]}}, "run_times": ["r²SCAN relaxation of the host alone in the dipole's cell, with a search for lower electronic states, in our DFT code (576 atoms): 301 s on 32 vCPUs (AMD EPYC).", "a search of a defect's sites and shapes, with the learned potential PET-MAD, 2 runs (576 atoms): 284 to 767 s each on 16 vCPUs (AMD EPYC, Intel Xeon).", "r²SCAN relaxation of the defect in the dipole's cell, with a search for lower electronic states, in our DFT code, 9 runs (577 atoms): 29 to 57 s each on one H100.", "relaxations with a learned potential, and not DFT, 14 runs (577 atoms): 8 to 24 s each on one shared H100.", "r²SCAN relaxation of the host after the guest has left, in the dipole's cell, with a search for lower electronic states, in our DFT code, 2 runs (576 atoms): 31 to 32 s each on one H100.", "HSE06 single point of the defect in the dipole's cell, with a search for lower electronic states, in our DFT code, 2 runs (577 atoms): 46 to 47 s each on one H100.", "HSE06 single point of the host alone in the dipole's cell, with a search for lower electronic states, in our DFT code (576 atoms): 44 s on one H200.", "r²SCAN relaxation of carriers that the clean core traps, in the dipole's cell, with a search for lower electronic states, in our DFT code, 2 runs (576 atoms): 362 to 719 s each on 32 vCPUs (AMD EPYC).", "dielectric-dependent r²SCAN hybrid single point of the defect in the dipole's cell, with a search for lower electronic states, in our DFT code (577 atoms): 60 s on one H100.", "dielectric-dependent r²SCAN hybrid single point of the host alone in the dipole's cell, with a search for lower electronic states, in our DFT code (576 atoms): 59 s on one H200.", "r²SCAN relaxation of the host alone in the perfect supercell, with a search for lower electronic states, in our DFT code (576 atoms): 321 s on 32 vCPUs (AMD EPYC).", "r²SCAN relaxation of the defect in the perfect supercell, with a search for lower electronic states, in our DFT code, 14 runs (577 atoms): 323 to 1,119 s each on 32 vCPUs (AMD EPYC).", "HSE06 single point of the defect in the perfect supercell, with a search for lower electronic states, in our DFT code (577 atoms): 44 s on one H200.", "HSE06 single point of the host alone in the perfect supercell, with a search for lower electronic states, in our DFT code (576 atoms): 47 s on one H100.", "HSE06 single point of the defect in the perfect supercell, with a search for lower electronic states, in our DFT code (577 atoms): 52 s on one H100.", "dielectric-dependent r²SCAN hybrid single point of the defect in the perfect supercell, with a search for lower electronic states, in our DFT code (577 atoms): 55 s on one H200.", "dielectric-dependent r²SCAN hybrid single point of the host alone in the perfect supercell, with a search for lower electronic states, in our DFT code (576 atoms): 56 s on one H200."]}